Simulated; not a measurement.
{"formula": "Sc5SeS5", "space_group": "C2/m", "property": "relaxed structure and formation energy", "method": {"name": "r²SCAN", "program": "dft", "known_error": "On compounds other than oxides and halides in our tests, it missed measured formation enthalpies by 0.06 eV per atom and volumes by 1.6% on average. Its competing phases and elements may have used any of our builds. Put on one zero, their energies agreed within 0.13 meV per atom in nine of ten, but about one magnetic run in fifty ended in another state."}, "notes": ["A learned potential took the relaxation's first steps, and DFT finished it. No distortion of lower symmetry was looked for, except any that an order of spins or orbitals brings, so the crystal may be unstable against one.", "The hull is built from a list of measured and predicted phases of these elements, in the same method. Most of those were relaxed by a learned potential and then loosely by DFT, which in a few left the potential's cell as it was.", "In our tests the cohesive energies of 22 transition metals missed by 0.4 eV per atom on average, and a compound carries its elements' errors in proportion.", "The states at the Fermi level are averaged over about 0.1 eV.", "A label such as Sc1 counts that element's sites, in the structure's order.", "The formation energy is relative to hcp Sc (ferromagnetic in r²SCAN, unlike the real metal; the moments lower that metal by about 40 meV per Sc atom), trigonal Se and orthorhombic S₈.", "Our list of phases has no other structure of this formula, so none was compared."], "values": {"formation_energy_eV_per_atom": -2.125, "energy_above_hull_meV_per_atom": 42, "cohesive_energy_eV_per_atom": 5.53, "band_gap_eV": 0.0, "states_at_fermi_level_per_eV_per_atom": 0.37, "unenhanced_sommerfeld_coefficient_mJ_per_K2_per_mol_of_atoms": 0.87, "density_g_per_cm3": 3.57, "volume_Å3_per_atom": 19.63, "magnetic_order": "none", "dimensions_of_bonding": 3, "is_polar": false, "nearest_neighbours_Å": {"Sc–S": 2.53, "Sc–Se": 2.62}, "neighbours": {"Sc1": "4 S (2 at 2.61 and 2 at 2.63 Å) and 2 Se at 2.62 Å [ScS₄Se₂ octahedron]", "Sc2 and Sc3": "5 S at 2.53 to 2.65 Å and 1 Se at 2.65 to 2.71 Å [ScS₅Se octahedron, angles 85 to 94°]", "Se": "6 Sc (2 at 2.62, 2 at 2.65 and 2 at 2.71 Å)", "S1": "4 Sc (2 at 2.53 and 2 at 2.56 Å)", "S2": "5 Sc at 2.56 to 2.63 Å", "S3": "5 Sc (3 at 2.63 and 2 at 2.65 Å)"}, "shortest_distances_of_other_pairs_Å": {"Sc–Sc": 3.52}, "lowest_mixture_of_other_formulas": [{"formula": "Sc5S6", "space_group": "C2/m", "share_of_atoms": 0.833, "formation_energy_eV_per_atom": -2.213, "structure_is_from": "Alexandria"}, {"formula": "Sc5Se6", "space_group": "C2/m", "share_of_atoms": 0.167, "formation_energy_eV_per_atom": -1.941, "structure_is_from": "Alexandria"}], "energy_above_that_mixture_meV_per_atom": 42}, "structure": {"cell": {"a": 11.686, "b": 5.246, "c": 7.414, "beta": 108.2}, "sites": [["Sc", "2a", 0, 0, 0], ["Sc", "4i", 0.3315, 0, 0.6529], ["Sc", "4i", 0.3368, 0, 0.1813], ["Se", "2b", 0, 0.5, 0], ["S", "2d", 0, 0.5, 0.5], ["S", "4i", 0.1654, 0, 0.3316], ["S", "4i", 0.1722, 0, 0.8412]], "relaxed_in": "r²SCAN", "before_relaxation": {"source": "a calculated one from the Alexandria database", "space_group": "C2/m", "cell": {"a": 11.694, "b": 5.261, "c": 7.421, "beta": 108.16}, "sites": [["Sc", "2a", 0, 0, 0], ["Sc", "4i", 0.3307, 0, 0.6528], ["Sc", "4i", 0.3356, 0, 0.1808], ["Se", "2b", 0, 0.5, 0], ["S", "2d", 0, 0.5, 0.5], ["S", "4i", 0.1641, 0, 0.3324], ["S", "4i", 0.1717, 0, 0.8404]]}}, "notes_on_the_results": {"notes": ["Through its 2 Se and 4 S, Sc1 shares edges with 10 Sc, and corners with 6 Sc (Sc–S/Se–Sc 175 to 180°). Through its 1 Se and 5 S, Sc2 shares edges with 9 Sc, and corners with 6 Sc (Sc–S/Se–Sc 175 to 180°). Through its 1 Se and 5 S, Sc3 shares edges with 10 Sc, and corners with 4 Sc (Sc–S/Se–Sc 173 to 180°).", "No lower state came from starting with parallel spins."]}, "run_times": {"relaxation_and_ground_state": ["The learned potential PET-MAD, first guess at the structure, which DFT may not use (11 atoms): 17 s on 4 vCPUs (Intel Xeon).", "r²SCAN single point, 2 runs (11 atoms): 8 s (36 k-points, spin-polarised) and 13 s (180 k-points, light settings) on 4 vCPUs (AMD EPYC).", "r²SCAN single point, 3 runs (11 atoms): from 8 s to 9 s (both of those: 180 k-points, spin-polarised, light settings) on 16 vCPUs (AMD EPYC), summing to 25 s.", "r²SCAN relaxation (11 atoms, 200 k-points, 5 steps): 10 s on 16 vCPUs (AMD EPYC).", "r²SCAN single point with band energies (11 atoms, 240 k-points, bands at 282 k-points): 15 s on 16 vCPUs (AMD EPYC).", "Together these used 16 vCPU-minutes."]}}